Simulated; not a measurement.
{"formula": "Ag2Al2SeS3", "space_group": "C2", "property": "electronic permittivity and Born charges", "method": {"name": "HSE06 perturbation theory, with the ions held, on the structure from r²SCAN", "program": "dft", "known_error": "In our tests of HSE06 on 19 crystals without moments, the electronic permittivity was typically 2% from the measured one, and at worst 35% too low."}, "notes": ["The indices and the reflectance, at normal incidence, hold well below the gap and above the vibrations, and the polarisability is by Clausius and Mossotti's relation. A single permittivity is a mean over directions, and the single index and the reflectance follow from the mean electronic permittivity. The principal indices are listed lowest first, and the birefringence is their spread.", "Tensors have x along a and y in the plane of a and b, and a Born tensor is that of the atom at its site's listed position, with a row for each direction of the field. An element's sites are numbered in the structure's order.", "The structure's stability wasn't tested in HSE06.", "The remaining notes are on the crystal's structure and ground state.", "r²SCAN puts Cu's and Ag's filled d levels too high, so such a compound's gap is typically 0.6 to 1.1 eV too narrow, and can close."], "structure": {"cell": {"a": 11.923, "b": 5.751, "c": 5.847, "beta": 118.54}, "sites": [["Ag", "4c", 0.134, 0, 0.8711], ["Al", "4c", 0.127, 0.5176, 0.3822], ["Se", "2a", 0, 0.2956, 0], ["S", "2b", 0, 0.7198, 0.5], ["S", "4c", 0.2508, 0.2668, 0.7026]], "relaxed_in": "r²SCAN", "starting_structure": "a calculated one from the Open Quantum Materials Database"}, "values": {"electronic_permittivity": 5.23, "refractive_index": 2.29, "principal_refractive_indices": [2.242, 2.299, 2.317], "birefringence": 0.075, "reflectance_below_the_gap": 0.153, "electronic_polarisability_Å3_per_formula_unit": 24.6, "electronic_permittivity_tensor": [[5.06, 0, -0.11], [0, 5.28, 0], [-0.11, 0, 5.33]], "born_charges_e": [{"site": "Ag", "mean": 1.08, "tensor": [[0.98, -0.05, -0.1], [-0.01, 1.17, -0.05], [-0.11, 0.03, 1.1]]}, {"site": "Al", "mean": 2.64, "tensor": [[2.64, -0.01, 0.03], [0.04, 2.6, -0.05], [0.03, 0.1, 2.66]]}, {"site": "Se", "mean": -1.68, "tensor": [[-1.23, 0, -0.15], [0, -1.55, 0], [-0.23, 0, -2.26]]}, {"site": "S1", "mean": -1.92, "tensor": [[-2.44, 0, 0.38], [0, -1.76, 0], [0.45, 0, -1.55]]}, {"site": "S2", "mean": -1.92, "tensor": [[-1.79, 0.51, -0.04], [0.62, -2.12, 0.31], [-0.04, 0.32, -1.85]]}]}, "ground_state": {"method": "r²SCAN", "program": "dft", "energy_above_hull_meV_per_atom": 3, "magnetic_order": "none"}, "run_times": {"this_property": ["HSE06 single point (8 atoms, 3×3×3 k-mesh): 17 s on 16 vCPUs (AMD EPYC).", "HSE06 DFPT permittivity and Born charges with their ground state (8 atoms, 3×3×3 k-mesh, 4×4×4 k-mesh for the field's response in a reduced basis, 2×2×2 k-mesh for the exact exchange in that response): 11 min on 32 vCPUs (Intel Xeon).", "Together these used 6.0 vCPU-hours."]}}